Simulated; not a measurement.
{"formula": "TbYO2(OH)2", "space_group": "Pm", "property": "band gap", "method": {"name": "HSE06, without phonons or spin–orbit coupling", "program": "our DFT code", "known_error": "In our tests on crystals other than halides to which it gave 4 to 6 eV, HSE06 missed 14 measured band gaps by 0.4 eV on average, nearly always too narrow, and 28 edges of absorption by as much, either way."}, "notes": ["Real 4f levels can lie within the gap, and absorb light below it.", "Coordinates of k are in the reciprocal axes of the conventional cell.", "The remaining notes are on the crystal's structure and ground state.", "Tb is calculated as trivalent, with its 4f electrons held in the core, so their moment and levels are left out. Its PAW file is pslibrary's, regenerated with an added f projector that was set by agreement with VASP."], "values": {"band_gap_eV": 5.69, "gap_type": "indirect", "valence_top_at": "zone-boundary point k = (0, 0, 0.5)", "conduction_bottom_at": "Γ", "least_direct_gap_eV": 5.76, "least_direct_gap_at": "Γ"}, "structure": {"cell": {"a": 4.308, "b": 3.65, "c": 5.983, "beta": 108.96}, "sites": [["Tb", "1a", 0, 0, 0], ["Y", "1b", 0.3351, 0.5, 0.6216], ["O", "1a", 0.4186, 0, 0.3734], ["O", "1a", 0.4318, 0, 0.8591], ["O", "1b", 0.9004, 0.5, 0.7592], ["O", "1b", 0.9171, 0.5, 0.2499], ["H", "1a", 0.6487, 0, 0.3914], ["H", "1b", 0.6887, 0.5, 0.2367]], "relaxed_in": "r²SCAN", "starting_structure": "a calculated one from the Open Quantum Materials Database"}, "ground_state": {"method": "r²SCAN", "program": "our DFT code", "energy_above_hull_meV_per_atom": 3, "band_gap_eV": 4.69, "magnetic_order_without_4f_moments": "none"}, "notes_on_the_results": {"notes": ["The remaining notes are on the crystal's structure and ground state.", "Tb's filled 4f level can really lie above the anions' bands, and narrow the gap greatly. Tb₂O₃'s measured optical gap is 3.8 eV (quoted by Gillen et al., arXiv:1208.0503), while in our test HSE06 gave 5.1 with Tb's 4f shell frozen."]}, "run_times": {"this_property": ["Our DFT code, HSE06 single point with band energies (8 atoms, 75 k-points, bands at 5 k-points): 29 s on 16 vCPUs (Intel Xeon)."]}}